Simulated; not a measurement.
{"formula": "PuH2Br6", "space_group": "C2/c", "property": "Bader charges", "method": {"name": "r²SCAN+rVV10, with Bader's analysis of the density", "program": "our DFT code", "known_error": "In our tests on over 100 crystals, our DFT code's and VASP's mean charges of an element differed by 0.01 e in the median, and by about 0.3 e at most, in perchlorates, where our DFT code's match a calculation with all the electrons."}, "notes": ["Sites are numbered by element in the order of the structure's list, and are given only where an element's atoms differ by 0.05 e or more.", "A Bader charge is not an oxidation state: in a salt it's usually smaller, and in an alloy it also counts how the atoms share the space.", "Our own script averages the atoms' charges, and gives any maximum of the density on a bond between two like atoms of a non-metal or metalloid to those atoms.", "The values leave out spin–orbit coupling.", "The remaining notes are on the crystal's structure and ground state.", "A partly filled 5f shell has several states in r²SCAN, and a calculation can end in one that is up to 0.1 eV per atom above the lowest, with another gap and another ranking of the magnetic orders.", "r²SCAN puts the filled 5f levels of plutonium too high and the empty ones too low, so the real gap may be much wider than r²SCAN's, as it was by 1.5 to 2 eV in our tests of three dioxides.", "r²SCAN+rVV10 can choose the wrong magnetic order, or give one to a crystal that really has none."], "caution": "The crystal's structure or ground state is in some doubt; see the notes after the results.", "values": {"mean_charges_e": {"Pu": 2.06, "H": 0.18, "Br": -0.4}, "charges_of_unlike_sites_e": {"Br1": -0.54, "Br2": -0.5, "Br3": -0.18}, "mean_basin_volumes_Å3": {"Pu": 19.5, "H": 5.8, "Br": 37.8}}, "structure": {"cell": {"a": 13.103, "b": 11.801, "c": 6.747, "beta": 97.12}, "sites": [["Pu", "4e", 0, 0.1128, 0.25], ["H", "8f", 0.1214, 0.5238, -0.0411], ["Br", "8f", 0.1189, 0.0715, 0.6198], ["Br", "8f", 0.1275, 0.2605, 0.1186], ["Br", "8f", 0.1293, 0.4065, 0.6348]], "relaxed_in": "r²SCAN+rVV10", "starting_structure": "a calculated one from the Alexandria database"}, "ground_state": {"method": "r²SCAN+rVV10", "program": "our DFT code", "energy_above_hull_meV_per_atom": 36, "magnetic_order": "antiferromagnetic", "kind_of_order_is_decided_in_this_method": false}, "notes_on_the_results": {"notes": ["The remaining notes are on the crystal's structure and ground state.", "The ground state's moments on plutonium are the spins alone, without the orbital moments that spin–orbit coupling brings. The real moments on plutonium, and their order, may be quite different, or they may vanish.", "The magnetic order is undecided, since the lowest states are too close to rank with confidence."]}, "run_times": {"this_property": ["Our DFT code, r²SCAN+rVV10 single point with Bader charges (36 atoms, 48 k-points, spin-polarised): 3.1 min on 16 vCPUs (Intel Xeon)."]}}